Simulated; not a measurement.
{"formula": "Na4HgAs2", "space_group": "R-3m", "property": "refractive index and optical absorption", "method": {"name": "r²SCAN+rVV10 by independent particles, moved to HSE06's gap, without excitons, local fields, phonons or spin–orbit coupling", "program": "dft", "known_error": "In our tests on 54 crystals with direct gaps over 1.2 eV, it missed the refractive index measured below the gap by 3% on average, while Abbe numbers were about a quarter too high, and absorption near the edge was often only half the measured."}, "notes": ["If p, d or f levels of Hg form a band edge, spin–orbit coupling mixes them, which can brighten a weak or forbidden transition, though not one that parity forbids, and can shrink the spread between polarisations.", "The onsets share the error of HSE06's gap. In our tests on 150 semiconductors to which it gave 1 to 4 eV, HSE06 missed the measured gap by 0.3 eV on average, and was up to about 1 eV too narrow in ionic ones.", "The remaining notes are on the crystal's structure and ground state.", "Without spin–orbit coupling, a narrow gap in r²SCAN+rVV10 of a compound of Sb, Te, Hg or Tl can be too wide as well as too narrow."], "caution": "Some of these results are doubtful; see the notes after them.", "structure": {"cell": {"a": 5.057, "c": 26.174}, "sites": [["Na", "6c", 0, 0, 0.2073], ["Na", "6c", 0, 0, 0.4012], ["Hg", "3a", 0, 0, 0], ["As", "6c", 0, 0, 0.0947]], "relaxed_in": "r²SCAN+rVV10", "starting_structure": "a calculated one, made by putting other elements into a structure from the Materials Project or the Crystallography Open Database and relaxing it with the learned potential PET-OMat"}, "values": {"refractive_index_at_long_wavelengths": 2.52, "electronic_permittivity": 6.5, "refractive_index_at_589_nm": 3.02, "refractive_index_at_589_nm_by_polarisation": {"across c": 2.52, "along c": 4.03}, "birefringence_at_long_wavelengths": 0.873, "birefringence_at_589_nm": 1.508, "abbe_number": null, "onset_of_direct_absorption_at_1_per_μm_eV": 1.84, "onset_above_band_gap_eV": 0.62, "onset_of_direct_absorption_at_10_per_μm_eV": 2.49, "direct_absorption_at_589_nm_per_μm": 4.3, "efficiency_of_an_ideal_solar_cell_0.5_μm_thick_by_direct_absorption_percent": 18.4}, "ground_state": {"method": "r²SCAN+rVV10", "program": "dft", "energy_above_hull_meV_per_atom": 0, "magnetic_order": "none"}, "notes_on_the_results": {"notes": ["Every transition is moved up by 0.30 eV, which makes the least direct gap 1.40 eV, as in HSE06. The band gap in HSE06 is 1.22 eV, and without phonons nothing is absorbed between the two.", "The transition across r²SCAN+rVV10's least direct gap, at Γ, is forbidden or nearly so: its Kane energy 2|p|²/m is under 0.01 eV. The first transition at that point whose mean Kane energy is 1 eV or more lies 0.46 eV higher.", "Direct absorption that is under 1 per μm, but can still matter in a thick piece, begins at the least direct gap of 1.40 eV.", "Some polarisation reaches 1 per μm at 1.79 eV, and at 1.98 eV all of them do, a spread of 0.19 eV. By axis, it is first reached at 1.79 eV across c and 1.98 eV along c.", "Up to 8 eV, the mean ε₂, smoothed by 0.1 eV, has peaks of 9.5 at 3.0 eV, 8.2 at 4.0 eV, 10 at 4.7 eV and 6.0 at 6.1 eV.", "Light of 589 nm lies above the direct gap, so the index there is the real part of a complex one, which we haven't tested and which can change fast with the wavelength. The mean index rises by 0.5156 from 656 to 486 nm, for an Abbe number of 3.9, which doesn't count, since the crystal absorbs at or near those wavelengths.", "The mean indices, the absorption, its onsets and the efficiency are from n and k averaged over the three principal polarisations, whose permittivities are the eigenvalues of the complex tensor. The electronic permittivity is the mean of those eigenvalues in the static limit, and so needn't be the mean index squared. At 589 nm the three polarisations have indices of 2.52, 2.52 and 4.03, and coefficients 4πk/λ of 5.5, 5.5 and 1.8 per μm. Where the polarisations differ much, a real film or powder can be far from their mean, depending on its grains' size and orientation.", "Sunlight (AM1.5G) offers 39.2 mA/cm² above the band gap of 1.22 eV, of which a film 500 nm thick on a mirror, with no reflection at its front, absorbs 22.1 by direct transitions. With only the radiative loss of a perfect absorber with that gap, a film's efficiency would be 18.4%.", "Spin–orbit coupling, which is left out, narrows the least direct gap by 0.08 eV, and may move the onsets by as much."]}, "run_times": {"this_property": ["HSE06 single point with band energies (7 atoms, 81 k-points, bands at 4 k-points): 15 s on 16 vCPUs (AMD EPYC).", "r²SCAN+rVV10 single point with independent-particle optics (7 atoms, 196 k-points, 78 bands, k·p interpolation between the k-points): 29 s on 4 vCPUs (AMD EPYC).", "r²SCAN+rVV10 single point with independent-particle optics (7 atoms, 196 k-points, 1 k-point for the optics, 12 empty bands): 15 s on 4 vCPUs (AMD EPYC).", "Together these used 6.9 vCPU-minutes."]}}